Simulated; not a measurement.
{"step": "CCCHCHCHCC* → CCCHCCHCC* + H*", "face": "Ru(10-15)", "about": "Part of a network of reactions for the thermal atomic layer deposition of Ru on itself. The slab was cut from the crystal at rev-vdW-DF2's lattice (a = 2.711, c = 4.276 Å), and is 7.2 Å thick, with its lowest 50% of atoms held. It has narrow (0001) terraces, between steps of both close-packed sorts. In rev-vdW-DF2's tests of this slab with Cl, CO and an adatom, a finer k-mesh than the energies' moved an energy of adsorption by up to 0.01 eV (0.6%), a wider cell (where the site was the same) by 0.01 eV (0.6%), and more held layers by 0.13 eV (7.0%), where the percentages are of those energies' mean size.", "method": "Plane-wave PAW DFT in our DFT code. rev-vdW-DF2 made the structures and vibrations, from starts that learned potentials proposed, and r²SCAN+rVV10, optB88-vdW and RPBE are single points on those structures. optB88-vdW is close kin to rev-vdW-DF2, so their agreement shows little, and RPBE has no dispersion, so it binds large fragments too weakly. A star marks what is adsorbed. Each fragment is alone in its cell on a clean face, where a film that grows is crowded and rough. Energies are electronic, with no zero-point energy unless they say so. The slab is Ru80, with its lowest 40 atoms held, in a cell of 1.35 nm² by 22.5 Å, with a dipole correction. Its k-mesh is 2×2 shifted for structures and 3×3 for energies, which are extrapolated from a Gaussian smearing of 0.2 eV. Each energy had a search for lower electronic states. rev-vdW-DF2's also tested for a magnet, and the other methods have spin only where it found one. Wavenumbers are with the slab held still, so by the reduced mass the stretch of a bond to one of its atoms is too low, by up to about half where that atom is much the lighter. Reactants and products are each at their lowest found, and apart, from runs that aren't among those timed here. Atoms count as bonded within 1.22 times the sum of their covalent radii plus 0.1 Å, and hollows of different stacking aren't told apart.", "search": "The learned potential PET-MAD began 18 scans and 40 guesses with the bonds half made, and refined the lowest, which it also tried at 24 other places. Another learned potential climbed from 32 copies of the lowest tops. DFT tried 4 of the lowest paths, and a lower one may exist. Moves between sites and conformers are taken to be faster than the step. One calculator jumped between all these structures, which is the likely cause of any warning on its trajectory's energy.", "known_errors": ["Against 15 barriers of small molecules on Ru, Rh, Ir and NiAl, derived from measurements (three are those of functionals that match molecular beams, one of them RPBE), the mean absolute error was 0.41 eV (46% of the mean size) in rev-vdW-DF2, 0.50 (55%) in r²SCAN+rVV10, 0.35 (39%) in optB88-vdW and 0.16 (18%) in RPBE. On average rev-vdW-DF2 put the 7 from the gas 0.56 eV (77%) too low, the 5 splittings on the surface 0.29 eV (31%) too low and the 3 recombinations 0.28 eV (22%) too high. In rev-vdW-DF2, 29 differences between them of over 0.2 eV (0.87 on average) were 58% off, and 86% had the right sign. So rev-vdW-DF2 missed our pass mark (0.2 eV and 25%, with differences under 50% off and 85% right in sign). RPBE met it. Trends between faces are barely tested. No measured case had a halogen, a precursor or a large ligand, or was on Mo or a silicide.", "A random 162 steps were searched again on PET-MAD alone, about three times as hard and from another seed. In rev-vdW-DF2 its top was over 0.1 eV lower (about 14% of a typical barrier) in 24, and that much higher in 11. Only 10 of the lower ones were converged saddles that lead to the products, and those were at most 0.5 eV lower.", "As a test of the program alone, VASP made r²SCAN+rVV10 single points on the same structures for 1099 steps of smaller fragments without spin. Its barriers differed from our DFT code's by a mean 0.004 eV (0.6% of their mean size), and by at most 0.03."], "outcome": "The top is a saddle that was converged on DFT's forces, with a negative curvature along its mode. DFT relaxations from its two sides gave the structures before and after it. Those could stop at 0.05 eV/Å, so either may be a shelf and no true minimum.", "top_above_the_reactants_eV": {"rev-vdW-DF2": 1.2, "r²SCAN+rVV10": 1.25, "optB88-vdW": 1.45, "RPBE": 1.63, "range": "0.43 eV, 31% of their mean size (0.25 eV without RPBE)"}, "reaction_energy_eV": {"rev-vdW-DF2": -0.13, "r²SCAN+rVV10": -0.26, "optB88-vdW": 0.05, "RPBE": 0.29, "range": "0.55 eV, 301% of their mean size (0.31 eV without RPBE)", "signs": "differ"}, "rates": {"about": "By transition-state theory, at kT/h over the highest in free energy of the top and the two sides, with no tunnelling, diffusion or count of equivalent paths. Where two fragments meet, a constant is per site, and is to be multiplied by both coverages. The adsorbate's atoms vibrate harmonically on a rigid slab, with imaginary modes and those under 50 cm⁻¹ raised to that, which understates the entropy of what is loosely bound.", "°C": [200, 300, 400], "forward": {"rev-vdW-DF2_zero_point_change_to_the_top_eV": -0.22, "rev-vdW-DF2_prefactor_over_the_top_at_300_°C_per_s": "5.2e+12", "log10_rate_constant_per_s": {"rev-vdW-DF2": [2.3, 4.2, 5.5], "r²SCAN+rVV10": [1.6, 3.6, 5.1], "optB88-vdW": [-0.4, 2.0, 3.6], "RPBE": [-2.3, 0.4, 2.3], "range": [4.6, 3.8, 3.2], "range_without_RPBE": [2.7, 2.2, 1.9]}}, "backward": {"rev-vdW-DF2_zero_point_change_to_the_top_eV": -0.03, "rev-vdW-DF2_prefactor_over_the_top_at_300_°C_per_s": "7.3e+12", "log10_rate_constant_per_s": {"rev-vdW-DF2": [-1.0, 1.5, 3.2], "r²SCAN+rVV10": [-3.0, -0.2, 1.8], "optB88-vdW": [-1.8, 0.8, 2.7], "RPBE": [-1.1, 1.4, 3.1], "range": [2.0, 1.7, 1.4], "range_without_RPBE": [2.0, 1.7, 1.4]}}}, "in_rev-vdW-DF2": {"apart": {"CCCHCHCHCC*": "C to 3 Ru (×2); C to 2 Ru; C to 1 Ru (×2)", "CCCHCCHCC*": "C to 3 Ru (×2); C to 2 Ru (×2); C to 1 Ru (×2)", "H*": "H to 2 Ru"}, "along_the_path": {"before": {"eV_against_the_top_on_the_structures_mesh": -1.06, "parting_C5–H6_Å": 1.09, "bonded": "C to 3 Ru (×2); C to 2 Ru (×2); C to 1 Ru (×3)"}, "top": {"eV_against_the_top_on_the_structures_mesh": 0.0, "parting_C5–H6_Å": 1.51, "bonded": "C to 3 Ru (×2); C to 2 Ru (×3); C to 1 Ru (×2); H to 1 Ru"}, "after": {"eV_against_the_top_on_the_structures_mesh": -0.78, "parting_C5–H6_Å": 2.94, "bonded": "C to 3 Ru (×2); C to 2 Ru (×3); C to 1 Ru (×2); H to 2 Ru"}}, "at_the_top": {"bonds_to_the_slab_Å": {"C1–Ru(s)": [2.11, 2.12, 2.23], "C2–Ru(s)": [2.07, 2.29], "C3–Ru(s)": [2.4], "C5–Ru(s)": [2.08, 2.25], "H6–Ru(s)": [1.7], "C7–Ru(s)": [2.22], "C9–Ru(s)": [2.12, 2.27], "C10–Ru(s)": [2.0, 2.07, 2.09]}, "own_bonds_Å": {"C1–C2": 1.41, "C2–C3": 1.46, "C3–C5": 1.42, "C5–C7": 1.47, "C7–C9": 1.42, "C9–C10": 1.4}, "bader_charge_e": -1.62, "bader_charges_e": {"C1": -0.46, "C2": -0.28, "C3": -0.01, "C5": -0.26, "C7": -0.03, "C9": -0.25, "C10": -0.47}, "work_function_eV": {"clean": 4.87, "with_it": 4.52}, "d_band_centre_of_the_bonded_atoms_when_clean_eV": -1.48, "largest_move_of_a_slab_atom_Å": 0.23, "wavenumbers_cm-1": "840i 196 210 251 291 337 348 379 388 409 413 438 493 518 541 579 665 767 782 888 933 964 1175 1214 1323 1387 1415 1716 3027 3047", "structure_Å": "C1 0.00 0.00 0.36; C2 -1.25 0.53 0.74; C3 -2.34 0.50 1.71; H4 -2.35 -0.20 2.55; C5 -3.37 1.46 1.57; H6 -2.73 2.76 1.14; C7 -4.79 1.71 1.87; H8 -5.20 2.27 2.71; C9 -5.47 1.11 0.78; C10 -6.64 1.07 0.01; Ru(s) 0.48 0.50 -1.63; Ru(s) -1.52 -1.10 -0.85; Ru(s) 1.99 -0.68 0.07; Ru(s) -1.84 1.57 -0.95; Ru(s) -3.86 0.03 -0.09; Ru(s) -4.03 2.71 0.04; Ru(s) -6.10 -0.28 -1.49; Ru(s) -6.41 2.52 -1.46; Ru(s) -8.54 0.87 -0.59"}}, "run_times": ["a search for a fragment's poses with the learned potential PET-MAD (90 atoms): 705 s on 16 vCPUs (Intel Xeon).", "a search for a step's saddles with the learned potential PET-MAD (90 atoms): 1,428 s on 16 vCPUs (Intel Xeon).", "rev-vdW-DF2 search for a saddle and its ends in our DFT code, with the learned potential PET-MAD choosing the steps, 2 runs (90 atoms): 1,507 to 3,101 s each on 16 vCPUs (AMD EPYC, Intel Xeon).", "rev-vdW-DF2 relaxation of a slab in our DFT code (80 atoms): 45 s on 16 vCPUs (AMD EPYC).", "rev-vdW-DF2 single point on a slab in our DFT code, with a search for lower electronic states, 3 runs (80 to 90 atoms): 29 to 624 s each on 16 vCPUs (AMD EPYC, Intel Xeon).", "r²SCAN+rVV10 single point on a slab in our DFT code, with a search for lower electronic states, 2 runs (80 to 90 atoms): 156 to 712 s each on 16 vCPUs (AMD EPYC, Intel Xeon).", "optB88-vdW single point on a slab in our DFT code, with a search for lower electronic states, 2 runs (80 to 90 atoms): 54 to 70 s each on 16 vCPUs (AMD EPYC).", "RPBE single point on a slab in our DFT code, with a search for lower electronic states, 2 runs (80 to 90 atoms): 37 to 49 s each on 16 vCPUs (AMD EPYC).", "searches for saddles and their ends with a learned potential, and not DFT (90 atoms): 27 s on one shared H100.", "rev-vdW-DF2 force constants of an adsorbate by finite differences in our DFT code, 2 runs (90 atoms): 876 to 1,439 s each on 16 vCPUs (Intel Xeon)."]}